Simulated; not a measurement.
{"formula": "Sr2BiF8", "space_group": "Immm", "property": "plasma frequency and Fermi velocity", "method": {"name": "r²SCAN", "program": "The DFT code and BoltzTraP2 26.3.1", "known_error": "In our tests on 28 metals, its plasma frequencies missed the measured ones by 13% in the median and were mostly too high, most of all in the magnets Fe and FeSn, at 1.7 and 2.6 times the measured."}, "notes": ["BoltzTraP2 interpolated the bands from 598 irreducible k-points. The sums over the Fermi surface are at 300 K, without spin–orbit coupling. The plasma frequency is Drude's, unscreened. All electrons are taken to have one mean free path λ, which isn't calculated. Correlations that make electrons heavier are left out."], "caution": "Some of these results are doubtful; see the notes after them.", "values": {"plasma_frequency_eV": 1.07, "rms_fermi_velocity_1e5_m_per_s": 1.55, "resistivity_times_mean_free_path_1e-16_ohm_m2": 68.2, "lowest_plasma_frequency_eV": 0.07, "highest_plasma_frequency_eV": 1.71, "resistivity_times_mean_free_path_along_best_axis_1e-16_ohm_m2": 26.7, "resistivity_times_mean_free_path_along_worst_axis_1e-16_ohm_m2": null}, "structure": {"cell": {"a": 4.022, "b": 5.24, "c": 14.535}, "sites": [["Sr", "4i", 0, 0, 0.3233], ["Bi", "2a", 0, 0, 0], ["F", "4h", 0, 0.2707, 0.5], ["F", "4j", 0.5, 0, 0.2221], ["F", "8l", 0, 0.2532, 0.117]], "relaxed_in": "r²SCAN", "starting_structure": "a calculated one from the Alexandria database"}, "ground_state": {"method": "r²SCAN", "program": "dft", "energy_above_hull_meV_per_atom": 78, "magnetic_order": "none", "kind_of_order_is_decided_in_this_method": false}, "notes_on_the_results": {"notes": ["The plasma frequency is 1.71 eV along a, 0.71 along b and 0.07 along c, with a root mean square of 1.07. On their own k-mesh, these sums have 0.25 states per eV and atom at the Fermi level.", "The resistivity times λ is 26.7 × 10⁻¹⁶ Ω m² along a, 156 along b and 15000 along c, with a harmonic mean of 68.2. A product of over 999 isn't given as a value, since it is only rough, and the k-mesh's noise can make it far too low.", "A plasma frequency under 0.2 eV may be mostly the k-mesh's noise.", "The remaining notes are on the crystal's structure and ground state.", "The magnetic order is undecided, since the lowest states are too close to rank with confidence.", "The ground state's Fermi level lies about 0.5 eV above a gap of about 0.9 eV, with 1 electron between them for every 11 atoms, and about 0.4 eV below a gap of about 5.6 eV, with 1 hole between them for every 11 atoms.", "By the formula's charges, its Bi has a partly filled s shell, so in the real crystal those ions may split into two valences and open a gap. In our tests BaBiO₃, SrBiO₃ and BiO₂ were metals with one Bi site, but had gaps in lower forms with two."]}, "run_times": {"this_property": ["r²SCAN single point with band energies, 5 runs (11 atoms, 320 k-points): from 8 s (bands at 93 k-points) to 16 s (bands at 320 k-points) on 16 vCPUs (AMD EPYC), summing to 62 s.", "BoltzTraP2, band interpolation and Boltzmann transport, 3 runs (11 atoms, 1 band): from 2 s (93 irreducible k-points) to 4 s (598 irreducible k-points) on 4 vCPUs (AMD EPYC), summing to 9 s.", "Together these used 17 vCPU-minutes."]}}